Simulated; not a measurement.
{"formula": "SrSn3Se4", "space_group": "Cmmm", "property": "lattice thermal conductivity", "of": {"temperature_K": 300}, "method": {"name": "harmonic phonons by finite displacements in r²SCAN+rVV10", "program": "Our DFT code for the forces and phonopy 4.13 for the interpolation, with our own scripts for the force constants and sums", "known_error": "In our tests of r²SCAN, 11 of 136 crystals with a measured structure had an imaginary mode, and in 7 crystals whose lowest mode was at 20i to 73i cm⁻¹, VASP's lay within 9 cm⁻¹ of it."}, "notes": ["The electrons are smeared by 0.15 eV, which weakens any anomaly that comes from the Fermi surface.", "In a metal an imaginary mode can depend on the functional: in our test on a compound without moments, one of about 70i cm⁻¹ in r²SCAN was a real 75 in PBEsol.", "The k-points can move a metal's low modes far: in our tests a denser mesh raised one by half in one metal, and made a large imaginary one real in another.", "The values leave out spin–orbit coupling.", "The remaining notes are on the crystal's structure and ground state.", "The ground state's two gaps alone don't show whether spin–orbit coupling has inverted the bands."], "caution": "Some of these results are doubtful; see the notes after them.", "structure": {"cell": {"a": 8.596, "b": 12.148, "c": 4.289}, "sites": [["Sr", "2a", 0, 0, 0], ["Sn", "2b", 0.5, 0, 0], ["Sn", "4f", 0.25, 0.25, 0.5], ["Se", "4h", 0.2542, 0, 0.5], ["Se", "4i", 0, 0.2523, 0]], "relaxed_in": "r²SCAN+rVV10", "starting_structure": "a calculated one from the Alexandria database"}, "values": {"conductivity_W_per_m_K": null}, "ground_state": {"method": "r²SCAN+rVV10", "program": "our DFT code", "energy_above_hull_meV_per_atom": 63, "magnetic_order": "none"}, "notes_on_the_results": {"notes": ["No conductivity was calculated, since the Boltzmann equation needs every phonon to be real.", "The imaginary modes weren't calculated again with more k-points, although too few can make one where the bands are steep.", "There are imaginary modes at 4 of the 6 wavevectors that were calculated. The lowest calculated mode is 68i cm⁻¹ at Γ. It has 59% of its kinetic energy on Se and 41% on Sn, and moves the atoms mostly along b. Se moves furthest. So the crystal, as calculated, would distort at 0 K, unless zero-point motion prevents it. Heat can make such a structure stable, which harmonic phonons can't show.", "The remaining notes are on the crystal's structure and ground state.", "Another structure of this formula, one from OQMD in space group Pm, lies 32 meV per atom below the crystal.", "The ground state's bands, in r²SCAN+rVV10, touch or overlap only slightly, and that functional can close a real gap."]}, "run_times": {"this_property": ["Our DFT code, r²SCAN+rVV10 single point (8 atoms, 384 k-points): 30 s on 4 vCPUs (Intel Xeon).", "Our DFT code, r²SCAN+rVV10 single point, 40 runs: from 15 s (8 atoms, 384 k-points) to 2.1 min (16 atoms, 192 k-points) on 16 vCPUs, summing to 44 min.", "phonopy, phonon spectrum and thermal properties from given force constants (8 atoms): 1 s on 4 vCPUs (AMD EPYC).", "phonopy, phonon density of states from given force constants (8 atoms): 1 s on 4 vCPUs (AMD EPYC).", "Together these used 12 vCPU-hours."]}}